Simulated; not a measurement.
{"formula": "Ce4N2Te2S", "space_group": "C2/m", "property": "orbital make-up of the electronic states", "method": {"name": "r²SCAN, with Löwdin's projections of the states", "program": "our DFT code", "known_error": "In our tests on 61 crystals, our DFT code and VASP agreed within 0.05 eV on a centre and 1 point on a share nine times in ten, but another choice of orbitals often changes a share by 10 to 60% of itself, and typically moves a centre by 0.1 eV, or by 0.3 for an early metal's d and 0.7 for a metal's p."}, "notes": ["Our DFT code projects the states on free atoms' orbitals, made orthogonal by Löwdin's method, and our own script averages over energy, so counts and shares are approximate.", "A shell's centre is the mean energy of the middle 80% of its filled states, over all its element's atoms, and its marks are the means around their 10% and 90% points. Its count includes its share of the bonds, so a formally empty shell has one too.", "What a shell has below the lowest energy that is counted, as in the 2s bands of N, O and F, is left out, so its count can be short.", "Energies are from the Fermi level, and states are counted down to −12 eV, or −17 for Te 5s. A shell may have gaps between its marks, so its centre is a mean and needn't be a level. Weight in a distant band can pull a mark far out, and the centre too.", "Densities of states are of both spins, and are converged to about 5%, except beside narrow peaks and in dips. Those at the Fermi level are averaged over about 0.1 eV, so beside a steep edge they take in its tail.", "The rest of the states lies in shells that aren't named, such as most elements' outer s, or in no orbital, as between the atoms. Most metals' empty p shells aren't projected on, so their neighbours' counts and shares take in part of that weight.", "The d shell of Ce is wide enough to take in part of the neighbours' states, so its weight in the filled states and at the Fermi level can be too high.", "These states are calculated without spin–orbit coupling, which would split Ce 4f and Te 5p.", "The remaining notes are on the crystal's structure and ground state.", "r²SCAN leaves the 4f electron of trivalent Ce at the Fermi level, which can make an insulator a metal. A partly filled 4f shell has several states in r²SCAN, and a calculation can end in one that is up to 0.1 eV per atom above the lowest.", "r²SCAN can give a metal moments that are too large, or that the real one lacks, and can choose the wrong order."], "caution": "The crystal's structure or ground state is in some doubt; see the notes after the results.", "structure": {"cell": {"a": 15.593, "b": 4.105, "c": 7.59, "beta": 110.03}, "sites": [["Ce", "4i", 0.2112, 0, 0.154], ["Ce", "4i", 0.4646, 0, 0.2342], ["N", "4i", 0.3256, 0, 0.0206], ["Te", "4i", 0.1326, 0, 0.5379], ["S", "2a", 0, 0, 0]], "relaxed_in": "r²SCAN", "starting_structure": "a calculated one from the Alexandria database"}, "values": {"filled_shells": {"Ce 5d": {"electrons_per_atom": 1.6, "centre_eV": -3.44, "lower_mark_eV": -5.9, "upper_mark_eV": -1.8}, "Ce 4f": {"electrons_per_atom": 1.2, "centre_eV": -0.54, "lower_mark_eV": -2.8, "upper_mark_eV": 0.0}, "N 2p": {"electrons_per_atom": 3.8, "centre_eV": -2.99, "lower_mark_eV": -3.8, "upper_mark_eV": -2.1}, "Te 5s": {"electrons_per_atom": 1.7, "centre_eV": -11.32, "lower_mark_eV": -11.6, "upper_mark_eV": -10.9}, "Te 5p": {"electrons_per_atom": 4.6, "centre_eV": -2.88, "lower_mark_eV": -4.2, "upper_mark_eV": -1.8}, "S 3p": {"electrons_per_atom": 4.6, "centre_eV": -4.27, "lower_mark_eV": -4.8, "upper_mark_eV": -2.8}}, "states_at_the_fermi_level_per_eV_per_atom": null, "mean_states_per_eV_per_atom_in_ranges_from_the_fermi_level": {"−1.5 to 0 eV": 0.31, "−0.3 to 0 eV": 1.34, "0 to 0.3 eV": 0.26, "0 to 1.5 eV": 1.71}, "shares_at_the_fermi_level_percent": {"Ce 4f": 89, "Ce 5d": 9, "Te 5p": 1, "the rest": 1}, "states_at_the_fermi_level_per_eV_per_atom_of_its_element": null}, "ground_state": {"method": "r²SCAN", "program": "our DFT code", "energy_above_hull_meV_per_atom": 0, "magnetic_order": "ferromagnetic", "kind_of_order_is_decided_in_this_method": false}, "notes_on_the_results": {"notes": ["No value is given for the states at the Fermi level, since the states vary too steeply with energy there for an average to describe them.", "Within 1.5 eV of the Fermi level the density of states, per eV and atom and averaged over about 0.1 eV, is highest (5.60) at the upper end of that range. Unaveraged, it is under 0.002, as in a gap or a very light band, from about −1.31 to −0.56 eV.", "The remaining notes are on the crystal's structure and ground state.", "The magnetic order is undecided, since the lowest states are too close to rank with confidence."]}, "run_times": {"this_property": ["Our DFT code, r²SCAN single point with density of states (9 atoms, 405 k-points, 2,601-point k-mesh for the density of states, spin-polarised): 6.4 min on 16 vCPUs (Intel Xeon)."]}}